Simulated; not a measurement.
{"formula": "Ba2ZrS4", "space_group": "I4/mmm", "property": "a calculation that gave no result", "of": {"calculation": "a search for hops corrected by DFT", "settings": {"ion": "Ba", "by": "interstitial", "directions": 1}}, "method": {"name": "a search for hops corrected by DFT, for the crystal as relaxed in r²SCAN+rVV10", "program": "UPET 0.3.1, and the DFT code"}, "caution": "The crystal's structure or ground state is in some doubt; see the notes after the results.", "structure": {"cell": {"a": 4.959, "c": 15.761}, "sites": [["Ba", "4e", 0, 0, 0.3582], ["Zr", "2a", 0, 0, 0], ["S", "4c", 0, 0.5, 0], ["S", "4e", 0, 0, 0.1636]], "relaxed_in": "r²SCAN+rVV10", "starting_structure": "a calculated one from the Materials Project"}, "ground_state": {"method": "r²SCAN+rVV10", "program": "dft", "energy_above_hull_meV_per_atom": 0, "magnetic_order": "none"}, "notes_on_the_results": {"notes": ["No barrier is given for interstitial Ba, since one candidate hop's saddle wasn't reached or wasn't sought, and the learned potential's rough energy halfway along it, 0.31 eV in this supercell, leaves open that this hop gives a lower path, once 0.16 eV is allowed for that energy's error. The search ran in the learned potential PET-MAD, in a supercell of 63 atoms that repeats every 13.1 Å, with the crystal's lattice held. The interstitial is made by adding Ba²⁺, against a uniform background charge. As the potential relaxes it in this supercell, without DFT, the interstitial can rest in several forms. Form A is at (0.00, 0.50, 0.25), with 6 S at 3.06 to 3.26 Å, 4 Zr at 4.58 Å and 4 Ba at 3.51 Å. Form B, which is 0.47 eV higher, is a pair of Ba atoms 3.34 Å apart that share one Ba site. In r²SCAN+rVV10, form A is the lowest, and form B is 0.49 eV higher. Energies are counted from the interstitial's lowest form, and the potential's values, in the same supercell, are in brackets. Those values, all of the potential's other figures below and the lengths of the hops come from structures that the potential relaxed and DFT didn't. The interstitial's hop calculated in r²SCAN+rVV10 is one from form A to form B, in which 2 atoms move together, by 1.76 and 1.39 Å, with its saddle at 0.48 eV (0.49). For the lowest interstitial, DFT's energy is that of a structure which the potential relaxed and DFT didn't. The potential's own energies, on structures that it relaxed and DFT didn't, give 0.49 eV in this supercell. Taken as they stand, DFT's give a path in the ab plane at 0.49 eV. That figure is at best an upper limit, and doesn't count as a value. The potential's own figures are also in doubt, since the interstitial's forms shift against each other by 0.22 eV between supercells of 63 and 252 atoms. Within one search, any second potential only recalculates the energies, with no atom moved, and its figures aren't given here.", "The remaining notes are on the crystal's structure and ground state.", "At its size, the gap in r²SCAN+rVV10 is typically 20 to 40% too narrow, by our tests, and can be under half the real one."]}, "run_times": {"this_calculation": ["The learned potential PET-MAD, relaxations and nudged elastic bands for an interstitial's hops, then single points of the smaller cell in PET-OMat (64 atoms, at least 5 paths, minima and saddles relaxed again with 253 atoms): 16 min on 16 vCPUs (AMD EPYC).", "The learned potential PET-MAD, finite-difference Hessian to precondition DFT's steps, 3 runs (64 atoms): 51 to 75 s each on 4 vCPUs (AMD EPYC), summing to 3.3 min.", "r²SCAN+rVV10 single point (64 atoms, 4 k-points, charged cell): 47 s on 4 vCPUs (AMD EPYC).", "r²SCAN+rVV10 single point, 4 runs (64 atoms, 4 k-points, charged cell): 10 to 17 s each on 16 vCPUs (AMD EPYC), summing to 53 s.", "Together these used 4.9 vCPU-hours."]}}